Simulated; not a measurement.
{"material": "amorphous Al₄₉Si₃₄La₁₇ oxynitride with 8% N", "family": "silicate glasses and oxynitrides", "design": {"base": "Al", "second": "Si", "second_percent": 34, "third": "La", "third_percent": 17, "fourth": null, "fourth_percent": 0, "nitrogen": 8}, "nominal_atomic_percent": {"Al": 18.8, "La": 6.52, "N": 4.93, "O": 56.69, "Si": 13.05}, "method": "One cell of this glass, which learned potentials quenched from the melt and DFT then relaxed. One cell's values scatter about the glass's. Springs kept the hot anions from pairing. So fast a quench leaves more disorder than a real glass has, and the composition may really crystallise or unmix. VASP then calculated the cells in r²SCAN+rVV10 at one k-point, without spin. A learned potential proposes how the ions follow a strain or a field, and directions in which it slides are pinned. That can leave one cell's modulus a fifth too high. The moduli are Voigt's averages, an upper bound. Neighbours are counted within 1.32 times the cation's usual distance to its three nearest anions, and their means are over the cations. The mean bond length averages each kind of bond's median. The formation energy is from the elements' crystals and molecules, with no correction. The electrons' responses are plain r²SCAN's. The spectrum is of independent electrons on a finer mesh, with the empty bands raised by HSE06's shift. Tauc's line is fitted where α is 30,000 to 200,000 per cm, and no gap is given where it ends well below the cells' lowest transitions. The index is at 633 nm, from ε∞ in a finite field, with that spectrum's dispersion.", "check_against_measurements": {"summary": "Against measurements on dense films and bulk glasses of oxides and oxynitrides, this method's mean error, and its root-mean-square error in a change, were: density 1% low and 5% (45 cases); Young's modulus 18% low and 21% (29 cases); index 1% high and 3% (34 cases); dielectric constant κ 3% low and 37% (76 cases); Tauc gap 13% low and 23% (31 cases, and 1 with no value). Over amorphous materials of all sorts, they were 1% high and 2% for 50 bond lengths, and 1% high and 13% for 53 coordination numbers. No formation energy or thermal conductivity was compared.", "properties": {"density": {"bar": "met", "least_change_taken_as_resolved": "12%"}, "Young's modulus": {"bar": "missed, with an error in a change of 21% (23% among films), against a bar of 11% and 64% for predicting no change", "least_change_taken_as_resolved": "26%"}, "refractive index": {"bar": "missed, with an error in a change of 4.1% among films, against a bar of 3.5% and 19% for predicting no change", "least_change_taken_as_resolved": "7%"}, "dielectric constant κ": {"bar": "missed, with an error in a change of 37% (45% among films), against a bar of 15% and 90% for predicting no change", "least_change_taken_as_resolved": "57%"}, "Tauc gap": {"bar": "missed, with an error in a change of 23%, against a bar of 9% and 39% for predicting no change", "least_change_taken_as_resolved": "26%"}, "mean bond length": {"bar": "missed, with an error in a change of 2.7% among films, against a bar of 2% and 22% for predicting no change", "least_change_taken_as_resolved": "4%"}, "mean coordination number": {"bar": "missed, with an error in a change of 13% (15% among films), against a bar of 10% and 69% for predicting no change", "least_change_taken_as_resolved": "17%"}}}, "atoms_in_the_cell": {"Al": 19, "La": 6, "N": 5, "O": 56, "Si": 13}, "density_g_per_cm3": 3.646, "youngs_modulus_gpa": 101.997, "mean_coordination": 4.684, "mean_bond_length_angstrom": 1.915, "formation_energy_ev_per_atom": -3.052, "static_dielectric_constant": 11.417, "refractive_index": 1.735, "tauc_gap_ev": 5.756, "bulk_modulus_gpa": 90.709, "shear_modulus_gpa": 38.853, "electronic_dielectric_constant": 2.961, "hse06_gap_between_levels_at_gamma_ev": 5.1, "failures": [], "structure_from_the_learned_potential": {"cubic_cell_side_angstrom": 10.693, "positions_angstrom": {"Al": [[5.527, 2.508, 0.841], [9.915, 2.082, 7.229], [6.898, 3.612, 3.209], [3.833, 1.6, 7.289], [3.4, 2.139, 10.053], [2.249, 1.075, 4.47], [1.277, 8.282, 8.467], [1.489, 6.648, 5.456], [7.651, 9.286, 10.63], [8.257, 9.956, 6.236], [9.916, 2.671, 3.878], [1.367, 0.304, 8.396], [1.019, 9.525, 0.642], [10.356, 10.655, 3.153], [1.85, 4.643, 3.942], [7.547, 2.286, 5.901], [4.963, 10.251, 5.972], [9.818, 4.697, 1.994], [3.905, 7.608, 7.101]], "La": [[8.758, 6.425, 4.779], [4.052, 5.348, 9.375], [3.078, 8.102, 3.269], [9.569, 1.629, 10.595], [5.13, 4.637, 5.601], [4.312, 9.683, 9.653]], "N": [[8.142, 0.944, 7.131], [4.526, 1.007, 0.56], [1.543, 4.967, 5.934], [2.998, 0.983, 8.74], [4.215, 6.318, 1.109]], "O": [[7.168, 2.128, 9.337], [2.557, 4.224, 1.973], [7.92, 0.163, 0.779], [1.563, 9.929, 4.542], [9.852, 10.251, 5.495], [2.945, 7.55, 5.687], [0.533, 1.403, 3.805], [10.561, 1.103, 8.656], [6.69, 10.16, 5.421], [1.547, 6.444, 3.694], [2.167, 1.78, 0.876], [9.128, 5.052, 0.361], [2.493, 2.949, 4.704], [9.255, 2.705, 5.553], [6.888, 2.134, 1.896], [0.505, 7.949, 1.103], [8.653, 3.661, 2.887], [2.295, 3.704, 10.075], [9.228, 3.33, 8.385], [5.596, 7.884, 2.743], [3.804, 5.308, 3.742], [0.995, 2.26, 6.755], [0.189, 7.792, 5.683], [3.448, 3.32, 7.121], [1.192, 9.639, 7.183], [9.061, 9.401, 9.51], [9.99, 8.934, 3.194], [6.543, 10.267, 2.877], [5.952, 8.424, 0.191], [8.081, 7.027, 9.36], [4.806, 3.284, 10.105], [2.715, 9.803, 1.237], [4.733, 9.174, 4.557], [2.84, 7.5, 8.572], [6.446, 2.589, 4.603], [7.48, 8.073, 4.407], [3.333, 0.817, 3.13], [6.836, 5.154, 4.184], [1.401, 9.623, 9.629], [8.464, 8.236, 1.136], [0.063, 0.094, 1.354], [8.445, 8.428, 7.113], [3.541, 0.714, 5.807], [6.938, 3.57, 7.062], [0.142, 3.43, 1.035], [8.852, 0.998, 3.142], [0.214, 4.138, 3.464], [5.519, 1.065, 7.406], [6.623, 10.247, 9.235], [7.077, 4.734, 9.431], [9.608, 6.388, 2.607], [5.261, 3.853, 2.096], [6.816, 6.082, 0.901], [10.524, 7.402, 8.465], [4.847, 6.149, 7.37], [4.624, 9.17, 7.341]], "Si": [[9.067, 8.086, 8.577], [7.519, 0.657, 2.261], [1.708, 3.376, 0.855], [9.793, 7.897, 1.955], [5.711, 7.213, 1.273], [4.071, 5.005, 2.173], [2.002, 3.432, 6.244], [3.255, 0.641, 1.582], [7.897, 5.806, 10.415], [0.512, 9.384, 5.666], [7.639, 3.532, 8.522], [6.898, 0.831, 8.303], [6.269, 9.041, 3.937]]}}, "structure_relaxed_by_dft": {"cubic_cell_side_angstrom": 10.683, "positions_angstrom": {"Al": [[5.546, 2.524, 0.797], [9.893, 2.05, 7.216], [6.887, 3.614, 3.196], [3.808, 1.59, 7.303], [3.388, 2.135, 10.059], [2.251, 1.082, 4.465], [1.278, 8.264, 8.45], [1.484, 6.646, 5.434], [7.65, 9.267, 10.617], [8.24, 9.933, 6.208], [9.909, 2.683, 3.883], [1.362, 0.28, 8.39], [1.04, 9.51, 0.645], [10.364, 10.678, 3.12], [1.868, 4.642, 3.927], [7.524, 2.257, 5.891], [4.949, 10.256, 5.971], [9.819, 4.715, 2.03], [3.923, 7.597, 7.077]], "La": [[8.684, 6.428, 4.837], [3.945, 5.33, 9.33], [3.086, 8.091, 3.255], [9.559, 1.613, 10.571], [5.075, 4.555, 5.582], [4.321, 9.672, 9.646]], "N": [[8.126, 0.928, 7.137], [4.541, 1.015, 0.548], [1.545, 4.967, 5.923], [2.98, 0.97, 8.754], [4.22, 6.322, 1.112]], "O": [[7.138, 2.117, 9.338], [2.552, 4.219, 1.964], [7.921, 0.151, 0.777], [1.565, 9.931, 4.523], [9.844, 10.254, 5.509], [2.936, 7.551, 5.68], [0.542, 1.422, 3.8], [10.546, 1.08, 8.639], [6.671, 10.192, 5.402], [1.569, 6.44, 3.676], [2.183, 1.772, 0.894], [9.178, 5.1, 0.391], [2.507, 2.956, 4.707], [9.233, 2.679, 5.55], [6.909, 2.161, 1.861], [0.514, 7.937, 1.116], [8.644, 3.675, 2.906], [2.244, 3.677, 10.063], [9.218, 3.315, 8.365], [5.611, 7.897, 2.741], [3.804, 5.292, 3.728], [0.976, 2.242, 6.727], [0.18, 7.783, 5.654], [3.419, 3.311, 7.144], [1.192, 9.615, 7.169], [9.062, 9.388, 9.494], [9.993, 8.968, 3.182], [6.508, 10.303, 2.864], [5.961, 8.405, 0.185], [8.066, 7.016, 9.352], [4.772, 3.303, 10.08], [2.728, 9.799, 1.242], [4.726, 9.17, 4.558], [2.854, 7.502, 8.551], [6.434, 2.57, 4.581], [7.504, 8.145, 4.401], [3.355, 0.832, 3.138], [6.803, 5.145, 4.197], [1.412, 9.593, 9.619], [8.468, 8.22, 1.133], [0.086, 0.106, 1.332], [8.423, 8.402, 7.095], [3.519, 0.716, 5.814], [6.92, 3.552, 7.057], [0.117, 3.39, 1.069], [8.852, 1.013, 3.126], [0.226, 4.139, 3.472], [5.492, 1.05, 7.409], [6.624, 10.22, 9.234], [7.113, 4.711, 9.467], [9.601, 6.403, 2.666], [5.267, 3.854, 2.074], [6.844, 6.077, 0.943], [10.517, 7.374, 8.448], [4.834, 6.114, 7.34], [4.639, 9.157, 7.33]], "Si": [[9.057, 8.068, 8.563], [7.513, 0.678, 2.248], [1.684, 3.354, 0.867], [9.789, 7.895, 1.977], [5.716, 7.2, 1.277], [4.068, 4.997, 2.154], [1.978, 3.43, 6.243], [3.288, 0.646, 1.589], [7.917, 5.807, 10.432], [0.511, 9.377, 5.644], [7.626, 3.519, 8.521], [6.882, 0.815, 8.296], [6.259, 9.072, 3.926]]}}, "run_times": ["melt and quench on the learned potential PET-MAD-S 1.6 (with VASP's single points, to correct its pressure), 6 runs (99 to 104 atoms): 6,514 to 7,667 s each on 4 vCPUs (AMD EPYC).", "r²SCAN+rVV10 relaxation in VASP, 6 runs (99 to 104 atoms): 409 to 1,171 s each on 16 vCPUs (AMD EPYC).", "r²SCAN response to a field in VASP, 4 runs (99 atoms): 921 to 2,115 s each on 16 vCPUs (AMD EPYC, Intel Xeon).", "r²SCAN response to a field in VASP (again, by damped steps, as the Born charges had missed their sum rule) (99 atoms): 6,029 s on 16 vCPUs (AMD EPYC).", "r²SCAN+rVV10 force constants in VASP, 4 runs (99 atoms): 724 to 878 s each on 16 vCPUs (AMD EPYC).", "r²SCAN+rVV10 elastic constants in VASP, 6 runs (99 to 104 atoms): 847 to 1,632 s each on 16 vCPUs (AMD EPYC, Intel Xeon).", "HSE06 levels in VASP, 4 runs (99 atoms): 132 to 243 s each on 16 vCPUs (AMD EPYC, Intel Xeon).", "r²SCAN optical spectrum in VASP, 4 runs (99 atoms): 484 to 870 s each on 16 vCPUs (AMD EPYC)."]}